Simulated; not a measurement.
{"series": "A molecule breaks one of a surface atom's bonds (the etchant: HF; the proton's relay: none; the surface: Si(100)-(2×1), with one F on each dimer atom; the site: 1; the atom's end groups: F₃; the atom's bonds to the solid: 1; the earlier steps: 2 × F₂; the kind of bond: one to the solid)", "what_changes": "the atom's replaced neighbours", "about": "These values are gathered from the members' own records, and the series may have further members that aren't given here. A pair of members is compared in the methods that have both. The methods disagree on it if two put it in opposite orders, each by more than any stated margin, and it's otherwise too close to tell if one is within that margin. Signs are counted likewise. A percentage is null where the mean size is within the margin. Agreement between methods doesn't show that they're right.", "quantities": [{"quantity": "the barrier from the lowest earlier minimum on the surface to the saddle, in eV", "methods_and_checks": [{"for": ["1 Ge, bond to *Si (a back bond)", "2 Ge, bond to *Ge (a back bond)", "none, bond to *Si (a back bond)"], "about": "Plane-wave PAW DFT on slabs in the DFT code, with no zero-point terms. A learned potential proposed the structures, r²SCAN+rVV10 converged them, and any other method is a single point on those. Where 17 saddles from the same search were set against experiments, mostly for small molecules on silicon and metals, r²SCAN+rVV10's energy from the gas was off by 0.38 eV on average (70% of their mean size), and too low in 16. Against seven measured activation energies of eliminations from silanes, halodisilanes and germanes in the gas, r²SCAN+rVV10 with zero-point terms was off by 0.18 eV on average (8%), and missed our mark on the changes between like reactions (0.28 eV off, or about 100% of their mean size). On those molecules ωB97M-V (7%) and CCSD(T) (5%) met our marks. The highest step of one atom's removal didn't predict the measured activation energies of eight whole etches of Si and SiO₂, and missed our mark. Three of those, all by halogens or their atoms, had a stage for which no path to a stable product was found, and the other five were off by 0.8 eV on average (about 80%). RPBE has no dispersion term, so can put a state that dispersion binds, as it does a large adsorbed molecule, far too high. The methods' agreement is therefore also counted without it. A value “on a cluster” is a hybrid's on the slab, corrected to the named method on a cluster that is cut from it, and so isn't independent of that hybrid's."}, {"for": ["3 Ge, bond to *Ge (a back bond)"], "about": "Plane-wave PAW DFT on slabs in the DFT code, with no zero-point terms. A learned potential proposed the structures, r²SCAN+rVV10 converged them, and any other method is a single point on those. Where 17 saddles from the same search were set against experiments, mostly for small molecules on silicon and metals, r²SCAN+rVV10's energy from the gas was off by 0.38 eV on average (70% of their mean size), and too low in 16. Against seven measured activation energies of eliminations from silanes, halodisilanes and germanes in the gas, r²SCAN+rVV10 with zero-point terms was off by 0.18 eV on average (8%), and missed our mark on the changes between like reactions (0.28 eV off, or about 100% of their mean size). On those molecules ωB97M-V (7%) and CCSD(T) (5%) met our marks. The highest step of one atom's removal didn't predict the measured activation energies of eight whole etches of Si and SiO₂, and missed our mark. Three of those, all by halogens or their atoms, had a stage for which no path to a stable product was found, and the other five were off by 0.8 eV on average (about 80%). RPBE has no dispersion term, so can put a state that dispersion binds, as it does a large adsorbed molecule, far too high. The methods' agreement is therefore also counted without it."}], "members": [{"member": "1 Ge, bond to *Si (a back bond)", "note": "Earlier steps left its group in a pit, and the value includes the relief of any strain there.", "r²SCAN+rVV10": 1.36, "CCSD(T) on a cluster": 1.77, "HSE06-D3(BJ)": 1.5, "rev-vdW-DF2": 1.31, "RPBE": 1.34, "ωB97M-V": 1.6}, {"member": "2 Ge, bond to *Ge (a back bond)", "note": "Only a later part of the step has a saddle. Earlier steps left its group in a pit, and the value includes the relief of any strain there."}, {"member": "3 Ge, bond to *Ge (a back bond)", "note": "No path was found. Earlier steps left its group in a pit, and the value includes the relief of any strain there."}, {"member": "none, bond to *Si (a back bond)", "note": "Earlier steps left its group in a pit, and the value includes the relief of any strain there.", "r²SCAN+rVV10": 1.52, "CCSD(T) on a cluster": 1.81, "HSE06-D3(BJ)": 1.62, "rev-vdW-DF2": 1.5, "RPBE": 1.61, "ωB97M-V": 1.68}], "agreement": {"margin": 0.03, "all methods but CCSD(T) on a cluster and RPBE": {"on_each_member's_sign": {"agree": 2, "disagree": 0}, "on_each_pair's_order": {"agree": 1, "disagree": 0}}, "all methods": {"on_each_member's_sign": {"agree": 2, "disagree": 0}, "on_each_pair's_order": {"agree": 1, "disagree": 0}}, "HSE06-D3(BJ) against r²SCAN+rVV10": {"on_each_member's_sign": {"agree": 2, "disagree": 0}, "on_each_pair's_order": {"agree": 1, "disagree": 0}, "mean_difference": 0.12, "mean_absolute_difference_as_percent_of_the_mean_size": 8.3, "mean_absolute_difference_in_changes_between_members_as_percent_of_their_mean_size": 25.0}, "rev-vdW-DF2 against r²SCAN+rVV10": {"on_each_member's_sign": {"agree": 2, "disagree": 0}, "on_each_pair's_order": {"agree": 1, "disagree": 0}, "mean_difference": -0.035, "mean_absolute_difference_as_percent_of_the_mean_size": 2.4, "mean_absolute_difference_in_changes_between_members_as_percent_of_their_mean_size": 18.8}, "ωB97M-V against r²SCAN+rVV10": {"on_each_member's_sign": {"agree": 2, "disagree": 0}, "on_each_pair's_order": {"agree": 1, "disagree": 0}, "mean_difference": 0.2, "mean_absolute_difference_as_percent_of_the_mean_size": 13.9, "mean_absolute_difference_in_changes_between_members_as_percent_of_their_mean_size": 50.0}, "CCSD(T) on a cluster against r²SCAN+rVV10": {"on_each_member's_sign": {"agree": 2, "disagree": 0}, "on_each_pair's_order": {"agree": 1, "disagree": 0}, "mean_difference": 0.35, "mean_absolute_difference_as_percent_of_the_mean_size": 24.3, "mean_absolute_difference_in_changes_between_members_as_percent_of_their_mean_size": 75.0}, "RPBE against r²SCAN+rVV10": {"on_each_member's_sign": {"agree": 2, "disagree": 0}, "on_each_pair's_order": {"agree": 1, "disagree": 0}, "mean_difference": 0.035, "mean_absolute_difference_as_percent_of_the_mean_size": 3.8, "mean_absolute_difference_in_changes_between_members_as_percent_of_their_mean_size": 68.8}}}, {"quantity": "the largest rise on the whole way from the reactants to the products, any desorption included, in eV", "methods_and_checks": [{"for": ["1 Ge, bond to *Si (a back bond)", "2 Ge, bond to *Ge (a back bond)", "none, bond to *Si (a back bond)"], "about": "Plane-wave PAW DFT on slabs in the DFT code, with no zero-point terms. A learned potential proposed the structures, r²SCAN+rVV10 converged them, and any other method is a single point on those. Where 17 saddles from the same search were set against experiments, mostly for small molecules on silicon and metals, r²SCAN+rVV10's energy from the gas was off by 0.38 eV on average (70% of their mean size), and too low in 16. Against seven measured activation energies of eliminations from silanes, halodisilanes and germanes in the gas, r²SCAN+rVV10 with zero-point terms was off by 0.18 eV on average (8%), and missed our mark on the changes between like reactions (0.28 eV off, or about 100% of their mean size). On those molecules ωB97M-V (7%) and CCSD(T) (5%) met our marks. The highest step of one atom's removal didn't predict the measured activation energies of eight whole etches of Si and SiO₂, and missed our mark. Three of those, all by halogens or their atoms, had a stage for which no path to a stable product was found, and the other five were off by 0.8 eV on average (about 80%). RPBE has no dispersion term, so can put a state that dispersion binds, as it does a large adsorbed molecule, far too high. The methods' agreement is therefore also counted without it. A value “on a cluster” is a hybrid's on the slab, corrected to the named method on a cluster that is cut from it, and so isn't independent of that hybrid's."}, {"for": ["3 Ge, bond to *Ge (a back bond)"], "about": "Plane-wave PAW DFT on slabs in the DFT code, with no zero-point terms. A learned potential proposed the structures, r²SCAN+rVV10 converged them, and any other method is a single point on those. Where 17 saddles from the same search were set against experiments, mostly for small molecules on silicon and metals, r²SCAN+rVV10's energy from the gas was off by 0.38 eV on average (70% of their mean size), and too low in 16. Against seven measured activation energies of eliminations from silanes, halodisilanes and germanes in the gas, r²SCAN+rVV10 with zero-point terms was off by 0.18 eV on average (8%), and missed our mark on the changes between like reactions (0.28 eV off, or about 100% of their mean size). On those molecules ωB97M-V (7%) and CCSD(T) (5%) met our marks. The highest step of one atom's removal didn't predict the measured activation energies of eight whole etches of Si and SiO₂, and missed our mark. Three of those, all by halogens or their atoms, had a stage for which no path to a stable product was found, and the other five were off by 0.8 eV on average (about 80%). RPBE has no dispersion term, so can put a state that dispersion binds, as it does a large adsorbed molecule, far too high. The methods' agreement is therefore also counted without it."}], "members": [{"member": "1 Ge, bond to *Si (a back bond)", "note": "Earlier steps left its group in a pit, and the value includes the relief of any strain there.", "r²SCAN+rVV10": 1.36, "CCSD(T) on a cluster": 1.77, "HSE06-D3(BJ)": 1.5, "rev-vdW-DF2": 1.31, "RPBE": 1.55, "ωB97M-V": 1.6}, {"member": "2 Ge, bond to *Ge (a back bond)", "note": "Only a later part of the step has a saddle. Earlier steps left its group in a pit, and the value includes the relief of any strain there."}, {"member": "3 Ge, bond to *Ge (a back bond)", "note": "No path was found. Earlier steps left its group in a pit, and the value includes the relief of any strain there."}, {"member": "none, bond to *Si (a back bond)", "note": "Earlier steps left its group in a pit, and the value includes the relief of any strain there.", "r²SCAN+rVV10": 1.52, "CCSD(T) on a cluster": 1.81, "HSE06-D3(BJ)": 1.62, "rev-vdW-DF2": 1.5, "RPBE": 1.75, "ωB97M-V": 1.68}], "agreement": {"margin": 0.03, "all methods but CCSD(T) on a cluster and RPBE": {"on_each_member's_sign": {"agree": 2, "disagree": 0}, "on_each_pair's_order": {"agree": 1, "disagree": 0}}, "all methods": {"on_each_member's_sign": {"agree": 2, "disagree": 0}, "on_each_pair's_order": {"agree": 1, "disagree": 0}}, "HSE06-D3(BJ) against r²SCAN+rVV10": {"on_each_member's_sign": {"agree": 2, "disagree": 0}, "on_each_pair's_order": {"agree": 1, "disagree": 0}, "mean_difference": 0.12, "mean_absolute_difference_as_percent_of_the_mean_size": 8.3, "mean_absolute_difference_in_changes_between_members_as_percent_of_their_mean_size": 25.0}, "rev-vdW-DF2 against r²SCAN+rVV10": {"on_each_member's_sign": {"agree": 2, "disagree": 0}, "on_each_pair's_order": {"agree": 1, "disagree": 0}, "mean_difference": -0.035, "mean_absolute_difference_as_percent_of_the_mean_size": 2.4, "mean_absolute_difference_in_changes_between_members_as_percent_of_their_mean_size": 18.8}, "ωB97M-V against r²SCAN+rVV10": {"on_each_member's_sign": {"agree": 2, "disagree": 0}, "on_each_pair's_order": {"agree": 1, "disagree": 0}, "mean_difference": 0.2, "mean_absolute_difference_as_percent_of_the_mean_size": 13.9, "mean_absolute_difference_in_changes_between_members_as_percent_of_their_mean_size": 50.0}, "CCSD(T) on a cluster against r²SCAN+rVV10": {"on_each_member's_sign": {"agree": 2, "disagree": 0}, "on_each_pair's_order": {"agree": 1, "disagree": 0}, "mean_difference": 0.35, "mean_absolute_difference_as_percent_of_the_mean_size": 24.3, "mean_absolute_difference_in_changes_between_members_as_percent_of_their_mean_size": 75.0}, "RPBE against r²SCAN+rVV10": {"on_each_member's_sign": {"agree": 2, "disagree": 0}, "on_each_pair's_order": {"agree": 1, "disagree": 0}, "mean_difference": 0.21, "mean_absolute_difference_as_percent_of_the_mean_size": 14.6, "mean_absolute_difference_in_changes_between_members_as_percent_of_their_mean_size": 25.0}}}, {"quantity": "the saddle's energy from the gas, in eV", "methods_and_checks": [{"for": ["1 Ge, bond to *Si (a back bond)", "2 Ge, bond to *Ge (a back bond)", "none, bond to *Si (a back bond)"], "about": "Plane-wave PAW DFT on slabs in the DFT code, with no zero-point terms. A learned potential proposed the structures, r²SCAN+rVV10 converged them, and any other method is a single point on those. Where 17 saddles from the same search were set against experiments, mostly for small molecules on silicon and metals, r²SCAN+rVV10's energy from the gas was off by 0.38 eV on average (70% of their mean size), and too low in 16. Against seven measured activation energies of eliminations from silanes, halodisilanes and germanes in the gas, r²SCAN+rVV10 with zero-point terms was off by 0.18 eV on average (8%), and missed our mark on the changes between like reactions (0.28 eV off, or about 100% of their mean size). On those molecules ωB97M-V (7%) and CCSD(T) (5%) met our marks. The highest step of one atom's removal didn't predict the measured activation energies of eight whole etches of Si and SiO₂, and missed our mark. Three of those, all by halogens or their atoms, had a stage for which no path to a stable product was found, and the other five were off by 0.8 eV on average (about 80%). RPBE has no dispersion term, so can put a state that dispersion binds, as it does a large adsorbed molecule, far too high. The methods' agreement is therefore also counted without it. A value “on a cluster” is a hybrid's on the slab, corrected to the named method on a cluster that is cut from it, and so isn't independent of that hybrid's."}, {"for": ["3 Ge, bond to *Ge (a back bond)"], "about": "Plane-wave PAW DFT on slabs in the DFT code, with no zero-point terms. A learned potential proposed the structures, r²SCAN+rVV10 converged them, and any other method is a single point on those. Where 17 saddles from the same search were set against experiments, mostly for small molecules on silicon and metals, r²SCAN+rVV10's energy from the gas was off by 0.38 eV on average (70% of their mean size), and too low in 16. Against seven measured activation energies of eliminations from silanes, halodisilanes and germanes in the gas, r²SCAN+rVV10 with zero-point terms was off by 0.18 eV on average (8%), and missed our mark on the changes between like reactions (0.28 eV off, or about 100% of their mean size). On those molecules ωB97M-V (7%) and CCSD(T) (5%) met our marks. The highest step of one atom's removal didn't predict the measured activation energies of eight whole etches of Si and SiO₂, and missed our mark. Three of those, all by halogens or their atoms, had a stage for which no path to a stable product was found, and the other five were off by 0.8 eV on average (about 80%). RPBE has no dispersion term, so can put a state that dispersion binds, as it does a large adsorbed molecule, far too high. The methods' agreement is therefore also counted without it."}], "members": [{"member": "1 Ge, bond to *Si (a back bond)", "note": "Earlier steps left its group in a pit, and the value includes the relief of any strain there.", "r²SCAN+rVV10": 1.04, "CCSD(T) on a cluster": 1.47, "HSE06-D3(BJ)": 1.31, "rev-vdW-DF2": 1.1, "RPBE": 1.55, "ωB97M-V": 1.27}, {"member": "2 Ge, bond to *Ge (a back bond)", "note": "Only a later part of the step has a saddle. Earlier steps left its group in a pit, and the value includes the relief of any strain there."}, {"member": "3 Ge, bond to *Ge (a back bond)", "note": "No path was found. Earlier steps left its group in a pit, and the value includes the relief of any strain there."}, {"member": "none, bond to *Si (a back bond)", "note": "Earlier steps left its group in a pit, and the value includes the relief of any strain there.", "r²SCAN+rVV10": 1.21, "CCSD(T) on a cluster": 1.57, "HSE06-D3(BJ)": 1.43, "rev-vdW-DF2": 1.3, "RPBE": 1.75, "ωB97M-V": 1.41}], "agreement": {"margin": 0.03, "all methods but CCSD(T) on a cluster and RPBE": {"on_each_member's_sign": {"agree": 2, "disagree": 0}, "on_each_pair's_order": {"agree": 1, "disagree": 0}}, "all methods": {"on_each_member's_sign": {"agree": 2, "disagree": 0}, "on_each_pair's_order": {"agree": 1, "disagree": 0}}, "HSE06-D3(BJ) against r²SCAN+rVV10": {"on_each_member's_sign": {"agree": 2, "disagree": 0}, "on_each_pair's_order": {"agree": 1, "disagree": 0}, "mean_difference": 0.245, "mean_absolute_difference_as_percent_of_the_mean_size": 21.8, "mean_absolute_difference_in_changes_between_members_as_percent_of_their_mean_size": 29.4}, "rev-vdW-DF2 against r²SCAN+rVV10": {"on_each_member's_sign": {"agree": 2, "disagree": 0}, "on_each_pair's_order": {"agree": 1, "disagree": 0}, "mean_difference": 0.075, "mean_absolute_difference_as_percent_of_the_mean_size": 6.7, "mean_absolute_difference_in_changes_between_members_as_percent_of_their_mean_size": 17.6}, "ωB97M-V against r²SCAN+rVV10": {"on_each_member's_sign": {"agree": 2, "disagree": 0}, "on_each_pair's_order": {"agree": 1, "disagree": 0}, "mean_difference": 0.215, "mean_absolute_difference_as_percent_of_the_mean_size": 19.1, "mean_absolute_difference_in_changes_between_members_as_percent_of_their_mean_size": 17.6}, "CCSD(T) on a cluster against r²SCAN+rVV10": {"on_each_member's_sign": {"agree": 2, "disagree": 0}, "on_each_pair's_order": {"agree": 1, "disagree": 0}, "mean_difference": 0.395, "mean_absolute_difference_as_percent_of_the_mean_size": 35.1, "mean_absolute_difference_in_changes_between_members_as_percent_of_their_mean_size": 41.2}, "RPBE against r²SCAN+rVV10": {"on_each_member's_sign": {"agree": 2, "disagree": 0}, "on_each_pair's_order": {"agree": 1, "disagree": 0}, "mean_difference": 0.525, "mean_absolute_difference_as_percent_of_the_mean_size": 46.7, "mean_absolute_difference_in_changes_between_members_as_percent_of_their_mean_size": 17.6}}}, {"quantity": "the adsorption energy, in eV", "methods_and_checks": [{"for": ["1 Ge, bond to *Si (a back bond)", "2 Ge, bond to *Ge (a back bond)", "none, bond to *Si (a back bond)"], "about": "Plane-wave PAW DFT on slabs in the DFT code, with no zero-point terms. A learned potential proposed the structures, r²SCAN+rVV10 converged them, and any other method is a single point on those. Where 17 saddles from the same search were set against experiments, mostly for small molecules on silicon and metals, r²SCAN+rVV10's energy from the gas was off by 0.38 eV on average (70% of their mean size), and too low in 16. Against seven measured activation energies of eliminations from silanes, halodisilanes and germanes in the gas, r²SCAN+rVV10 with zero-point terms was off by 0.18 eV on average (8%), and missed our mark on the changes between like reactions (0.28 eV off, or about 100% of their mean size). On those molecules ωB97M-V (7%) and CCSD(T) (5%) met our marks. The highest step of one atom's removal didn't predict the measured activation energies of eight whole etches of Si and SiO₂, and missed our mark. Three of those, all by halogens or their atoms, had a stage for which no path to a stable product was found, and the other five were off by 0.8 eV on average (about 80%). RPBE has no dispersion term, so can put a state that dispersion binds, as it does a large adsorbed molecule, far too high. The methods' agreement is therefore also counted without it. A value “on a cluster” is a hybrid's on the slab, corrected to the named method on a cluster that is cut from it, and so isn't independent of that hybrid's."}, {"for": ["3 Ge, bond to *Ge (a back bond)"], "about": "Plane-wave PAW DFT on slabs in the DFT code, with no zero-point terms. A learned potential proposed the structures, r²SCAN+rVV10 converged them, and any other method is a single point on those. Where 17 saddles from the same search were set against experiments, mostly for small molecules on silicon and metals, r²SCAN+rVV10's energy from the gas was off by 0.38 eV on average (70% of their mean size), and too low in 16. Against seven measured activation energies of eliminations from silanes, halodisilanes and germanes in the gas, r²SCAN+rVV10 with zero-point terms was off by 0.18 eV on average (8%), and missed our mark on the changes between like reactions (0.28 eV off, or about 100% of their mean size). On those molecules ωB97M-V (7%) and CCSD(T) (5%) met our marks. The highest step of one atom's removal didn't predict the measured activation energies of eight whole etches of Si and SiO₂, and missed our mark. Three of those, all by halogens or their atoms, had a stage for which no path to a stable product was found, and the other five were off by 0.8 eV on average (about 80%). RPBE has no dispersion term, so can put a state that dispersion binds, as it does a large adsorbed molecule, far too high. The methods' agreement is therefore also counted without it."}], "members": [{"member": "1 Ge, bond to *Si (a back bond)", "note": "Earlier steps left its group in a pit, and the value includes the relief of any strain there.", "r²SCAN+rVV10": -0.32, "CCSD(T) on a cluster": -0.3, "HSE06-D3(BJ)": -0.19, "rev-vdW-DF2": -0.2, "RPBE": 0.21, "ωB97M-V": -0.32}, {"member": "2 Ge, bond to *Ge (a back bond)", "note": "Its own record lists a doubt. Its path starts with one bond already parted, for which no saddle was located. Earlier steps left its group in a pit, and the value includes the relief of any strain there.", "r²SCAN+rVV10": -0.35, "HSE06-D3(BJ)": -0.22, "rev-vdW-DF2": -0.24, "RPBE": 0.12, "ωB97M-V on a cluster": -0.24}, {"member": "3 Ge, bond to *Ge (a back bond)", "note": "Its own record lists a doubt. Earlier steps left its group in a pit, and the value includes the relief of any strain there.", "r²SCAN+rVV10": -0.48, "HSE06-D3(BJ)": -0.34, "rev-vdW-DF2": -0.37, "RPBE": 0.05, "ωB97M-V": -0.45}, {"member": "none, bond to *Si (a back bond)", "note": "Earlier steps left its group in a pit, and the value includes the relief of any strain there.", "r²SCAN+rVV10": -0.31, "CCSD(T) on a cluster": -0.25, "HSE06-D3(BJ)": -0.19, "rev-vdW-DF2": -0.2, "RPBE": 0.14, "ωB97M-V": -0.27}], "agreement": {"margin": 0.03, "all methods but CCSD(T) on a cluster and RPBE and ωB97M-V on a cluster": {"on_each_member's_sign": {"agree": 4, "disagree": 0}, "on_each_pair's_order": {"agree": 3, "disagree": 0, "too_close_to_tell": 3}}, "all methods": {"on_each_member's_sign": {"agree": 0, "disagree": 4}, "on_each_pair's_order": {"agree": 3, "disagree": 1, "too_close_to_tell": 2}}, "HSE06-D3(BJ) against r²SCAN+rVV10": {"on_each_member's_sign": {"agree": 4, "disagree": 0}, "on_each_pair's_order": {"agree": 3, "disagree": 0, "too_close_to_tell": 3}, "mean_difference": 0.13, "mean_absolute_difference_as_percent_of_the_mean_size": 35.6, "mean_absolute_difference_in_changes_between_members_as_percent_of_their_mean_size": 11.1}, "rev-vdW-DF2 against r²SCAN+rVV10": {"on_each_member's_sign": {"agree": 4, "disagree": 0}, "on_each_pair's_order": {"agree": 4, "disagree": 0, "too_close_to_tell": 2}, "mean_difference": 0.112, "mean_absolute_difference_as_percent_of_the_mean_size": 30.8, "mean_absolute_difference_in_changes_between_members_as_percent_of_their_mean_size": 5.6}, "ωB97M-V against r²SCAN+rVV10": {"on_each_member's_sign": {"agree": 3, "disagree": 0}, "on_each_pair's_order": {"agree": 2, "disagree": 0, "too_close_to_tell": 1}, "mean_difference": 0.0233, "mean_absolute_difference_as_percent_of_the_mean_size": 6.3, "mean_absolute_difference_in_changes_between_members_as_percent_of_their_mean_size": 23.5}, "RPBE against r²SCAN+rVV10": {"on_each_member's_sign": {"agree": 0, "disagree": 4}, "on_each_pair's_order": {"agree": 3, "disagree": 0, "too_close_to_tell": 3}, "mean_difference": 0.495, "mean_absolute_difference_as_percent_of_the_mean_size": 135.6, "mean_absolute_difference_in_changes_between_members_as_percent_of_their_mean_size": 55.6}, "CCSD(T) on a cluster against r²SCAN+rVV10": {"on_each_member's_sign": {"agree": 2, "disagree": 0}, "on_each_pair's_order": {"agree": 0, "disagree": 0, "too_close_to_tell": 1}, "mean_difference": 0.04, "mean_absolute_difference_as_percent_of_the_mean_size": 12.7, "mean_absolute_difference_in_changes_between_members_as_percent_of_their_mean_size": null}}}, {"quantity": "the reaction energy, in eV", "methods_and_checks": [{"for": ["1 Ge, bond to *Si (a back bond)", "2 Ge, bond to *Ge (a back bond)", "none, bond to *Si (a back bond)"], "about": "Plane-wave PAW DFT on slabs in the DFT code, with no zero-point terms. A learned potential proposed the structures, r²SCAN+rVV10 converged them, and any other method is a single point on those. Where 17 saddles from the same search were set against experiments, mostly for small molecules on silicon and metals, r²SCAN+rVV10's energy from the gas was off by 0.38 eV on average (70% of their mean size), and too low in 16. Against seven measured activation energies of eliminations from silanes, halodisilanes and germanes in the gas, r²SCAN+rVV10 with zero-point terms was off by 0.18 eV on average (8%), and missed our mark on the changes between like reactions (0.28 eV off, or about 100% of their mean size). On those molecules ωB97M-V (7%) and CCSD(T) (5%) met our marks. The highest step of one atom's removal didn't predict the measured activation energies of eight whole etches of Si and SiO₂, and missed our mark. Three of those, all by halogens or their atoms, had a stage for which no path to a stable product was found, and the other five were off by 0.8 eV on average (about 80%). RPBE has no dispersion term, so can put a state that dispersion binds, as it does a large adsorbed molecule, far too high. The methods' agreement is therefore also counted without it. A value “on a cluster” is a hybrid's on the slab, corrected to the named method on a cluster that is cut from it, and so isn't independent of that hybrid's."}, {"for": ["3 Ge, bond to *Ge (a back bond)"], "about": "Plane-wave PAW DFT on slabs in the DFT code, with no zero-point terms. A learned potential proposed the structures, r²SCAN+rVV10 converged them, and any other method is a single point on those. Where 17 saddles from the same search were set against experiments, mostly for small molecules on silicon and metals, r²SCAN+rVV10's energy from the gas was off by 0.38 eV on average (70% of their mean size), and too low in 16. Against seven measured activation energies of eliminations from silanes, halodisilanes and germanes in the gas, r²SCAN+rVV10 with zero-point terms was off by 0.18 eV on average (8%), and missed our mark on the changes between like reactions (0.28 eV off, or about 100% of their mean size). On those molecules ωB97M-V (7%) and CCSD(T) (5%) met our marks. The highest step of one atom's removal didn't predict the measured activation energies of eight whole etches of Si and SiO₂, and missed our mark. Three of those, all by halogens or their atoms, had a stage for which no path to a stable product was found, and the other five were off by 0.8 eV on average (about 80%). RPBE has no dispersion term, so can put a state that dispersion binds, as it does a large adsorbed molecule, far too high. The methods' agreement is therefore also counted without it."}], "members": [{"member": "1 Ge, bond to *Si (a back bond)", "note": "Earlier steps left its group in a pit, and the value includes the relief of any strain there.", "r²SCAN+rVV10": -1.32, "CCSD(T) on a cluster": -1.44, "HSE06-D3(BJ)": -1.27, "rev-vdW-DF2": -1.31, "RPBE": -1.99, "ωB97M-V": -1.29}, {"member": "2 Ge, bond to *Ge (a back bond)", "note": "Its own record lists a doubt. Earlier steps left its group in a pit, and the value includes the relief of any strain there.", "r²SCAN+rVV10": -1.21, "HSE06-D3(BJ)": -1.15, "rev-vdW-DF2": -1.18, "RPBE": -1.86, "ωB97M-V on a cluster": -1.21}, {"member": "3 Ge, bond to *Ge (a back bond)", "note": "Its own record lists a doubt. Earlier steps left its group in a pit, and the value includes the relief of any strain there.", "r²SCAN+rVV10": -1.19, "HSE06-D3(BJ)": -1.14, "rev-vdW-DF2": -1.16, "RPBE": -1.84, "ωB97M-V": -1.12}, {"member": "none, bond to *Si (a back bond)", "note": "Earlier steps left its group in a pit, and the value includes the relief of any strain there.", "r²SCAN+rVV10": -1.5, "CCSD(T) on a cluster": -1.6, "HSE06-D3(BJ)": -1.43, "rev-vdW-DF2": -1.47, "RPBE": -2.12, "ωB97M-V": -1.48}], "agreement": {"margin": 0.03, "all methods but CCSD(T) on a cluster and RPBE and ωB97M-V on a cluster": {"on_each_member's_sign": {"agree": 4, "disagree": 0}, "on_each_pair's_order": {"agree": 5, "disagree": 0, "too_close_to_tell": 1}}, "all methods": {"on_each_member's_sign": {"agree": 4, "disagree": 0}, "on_each_pair's_order": {"agree": 5, "disagree": 0, "too_close_to_tell": 1}}, "HSE06-D3(BJ) against r²SCAN+rVV10": {"on_each_member's_sign": {"agree": 4, "disagree": 0}, "on_each_pair's_order": {"agree": 5, "disagree": 0, "too_close_to_tell": 1}, "mean_difference": 0.0575, "mean_absolute_difference_as_percent_of_the_mean_size": 4.4, "mean_absolute_difference_in_changes_between_members_as_percent_of_their_mean_size": 6.7}, "rev-vdW-DF2 against r²SCAN+rVV10": {"on_each_member's_sign": {"agree": 4, "disagree": 0}, "on_each_pair's_order": {"agree": 5, "disagree": 0, "too_close_to_tell": 1}, "mean_difference": 0.025, "mean_absolute_difference_as_percent_of_the_mean_size": 1.9, "mean_absolute_difference_in_changes_between_members_as_percent_of_their_mean_size": 5.8}, "ωB97M-V against r²SCAN+rVV10": {"on_each_member's_sign": {"agree": 3, "disagree": 0}, "on_each_pair's_order": {"agree": 3, "disagree": 0}, "mean_difference": 0.04, "mean_absolute_difference_as_percent_of_the_mean_size": 3.0, "mean_absolute_difference_in_changes_between_members_as_percent_of_their_mean_size": 16.1}, "RPBE against r²SCAN+rVV10": {"on_each_member's_sign": {"agree": 4, "disagree": 0}, "on_each_pair's_order": {"agree": 5, "disagree": 0, "too_close_to_tell": 1}, "mean_difference": -0.648, "mean_absolute_difference_as_percent_of_the_mean_size": 49.6, "mean_absolute_difference_in_changes_between_members_as_percent_of_their_mean_size": 14.4}, "CCSD(T) on a cluster against r²SCAN+rVV10": {"on_each_member's_sign": {"agree": 2, "disagree": 0}, "on_each_pair's_order": {"agree": 1, "disagree": 0}, "mean_difference": -0.11, "mean_absolute_difference_as_percent_of_the_mean_size": 7.8, "mean_absolute_difference_in_changes_between_members_as_percent_of_their_mean_size": 11.1}}}]}